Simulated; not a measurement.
{"formula": "Sr3Ge2As4", "space_group": "P2_1/c", "property": "effective masses", "method": {"name": "r²SCAN+rVV10 without spin–orbit coupling or phonons, as the bare bands' conductivity masses, averaged over each edge's carriers at 300 K", "program": "The DFT code and BoltzTraP2 26.3.1", "known_error": "In our tests against HSE06 with spin–orbit coupling, r²SCAN's mean masses were 8% off for the electrons of 12 semiconductors and 13% off for the holes of nine, which were mostly too light."}, "notes": ["A carrier's mass is the harmonic mean over directions.", "The distance to the next band is the least at one k-point, among the states within 0.1 eV of the edge.", "Coordinates of k are in the reciprocal axes of the conventional cell."], "caution": "The crystal's structure or ground state is in some doubt; see the notes after the results.", "structure": {"cell": {"a": 7.623, "b": 18.507, "c": 7.465, "beta": 111.85}, "sites": [["Sr", "4e", 0.2187, 0.1847, 0.0119], ["Sr", "4e", 0.2555, 0.0627, 0.5114], ["Sr", "4e", 0.2604, 0.559, 0.5031], ["Ge", "4e", 0.212, 0.6287, 0.0281], ["Ge", "4e", 0.3135, 0.7401, 0.9149], ["As", "4e", 0.0084, 0.5608, 0.7538], ["As", "4e", 0.0411, 0.686, 0.2204], ["As", "4e", 0.4953, 0.5681, 0.2405], ["As", "4e", 0.4995, 0.6982, 0.7233]], "relaxed_in": "r²SCAN+rVV10", "starting_structure": "a measured one from the Crystallography Open Database"}, "values": {"electron_mass_mₑ": 0.71, "electron_masses_by_direction_mₑ": {"at 18° from the normal to the bc plane": 0.4, "at 18° from c": 0.66, "along b": 4.4}, "electron_density_of_states_mass_mₑ": 1.9, "effective_density_of_conduction_states_at_300_K_per_cm3": 6.4e+19, "conduction_bottom_at": "near k = (0.5, 0.28, −0.5)", "distance_to_the_next_conduction_band_eV": 0.0, "hole_mass_mₑ": 0.73, "hole_masses_by_direction_mₑ": {"along b": 0.6, "at 17° from the normal to the bc plane": 0.62, "at 17° from c": 1.3}, "hole_density_of_states_mass_mₑ": 0.89, "effective_density_of_valence_states_at_300_K_per_cm3": 2.1e+19, "valence_top_at": "Γ", "distance_to_the_next_valence_band_eV": 0.12}, "ground_state": {"method": "r²SCAN+rVV10", "program": "dft", "energy_above_hull_meV_per_atom": 0, "magnetic_order": "none"}, "notes_on_the_results": {"notes": ["The remaining notes are on the crystal's structure and ground state.", "At its size, the gap in r²SCAN+rVV10 is typically 20 to 40% too narrow, by our tests, and can be under half the real one."]}, "run_times": {"this_property": ["r²SCAN+rVV10 single point with band energies, 7 runs (36 atoms, 10 k-points): from 10 s (bands at 2 k-points) to 3.7 min (bands at 254 k-points) on 16 vCPUs (AMD EPYC), summing to 16 min.", "BoltzTraP2, band interpolation and Boltzmann transport (36 atoms, 10 bands, 667 irreducible k-points): 13 s on 4 vCPUs (AMD EPYC).", "Together these used 4.3 vCPU-hours."]}}